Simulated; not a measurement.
{"formula": "InAs", "space_group": "F-43m", "property": "the optical frequencies, with the atoms that move in each", "method": {"name": "lattice dynamics at Γ, starting from the crystal as relaxed in MS2", "program": "VASP 6.6.1", "run_in": "MS2", "as_run": ["VASP calculated the vibrations at Γ from displacements in MS2, for the relaxed crystal."], "in_general": "The harmonic frequencies at the zone centre of the primitive cell are calculated in the ground state's own method and magnetic order, for a metal or an insulator. They leave out the longitudinal shift, anharmonicity and the rest of the zone, so they can't show that a crystal is stable. Against 15 or more crystals' measurements, r²SCAN's and HSE06's highest frequency was typically 2 or 3% off, more if soft. Our DFT code gives the force constants, or VASP the forces on displaced atoms, from which our own scripts take them. The scripts impose the crystal's symmetry and the acoustic sum rule, and find the modes."}, "notes": ["VASP calculated the vibrations at Γ from displacements in MS2, for the relaxed crystal."], "values": {"lowest_optical_vibration_at_Γ_in_cm⁻¹": 209, "highest_vibration_at_Γ_without_the_longitudinal_shift_in_cm⁻¹": 209}, "structure": {"cell": {"a": 6.095}, "sites": [["In", "4a", 0, 0, 0], ["As", "4c", 0.25, 0.25, 0.25]], "relaxed_in": "MS2", "starting_structure": "a measured one from the Crystallography Open Database"}, "notes_on_the_results": {"notes": ["Optical vibrations at Γ in cm⁻¹: 209 (×3). Its kinetic energy is 61% As and 39% In.", "Each element's frequency in cm⁻¹, if one of its atoms moved in every primitive cell, all in step, with the other atoms held, as a root mean square over sites and directions: In 132 and As 163. The root mean square of all the frequencies at Γ, with the three acoustic ones as zero, is 148 cm⁻¹."]}, "run_times": {"this_calculation": ["VASP, MS2 forces in one displaced cell for Γ phonons, 4 runs (2 atoms, 15×15×15 k-mesh): 96 s to 2.2 min each on 16 vCPUs, summing to 7.7 min."]}}